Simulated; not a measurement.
{"material": "amorphous Hf₀.₉Mg₀.₁O₁.₉ on 4H-SiC", "family": "amorphous insulators on GaN and silicon carbide", "design": {"channel": "4H-SiC", "host": "Hf", "guest": "Mg", "share": 0.1, "nitrogen": 0}, "what": "one periodic stack of amorphous Hf₀.₉Mg₀.₁O₁.₉ and 4H-SiC(0001), with two interfaces", "formula": "Hf29Mg3C120H24O73Si120", "method": "Quenched from the melt with the learned potential PET-MAD, and partly relaxed in r²SCAN with the channel's inner planes held. The barriers use this stack's line-up, HSE06 edges for the channel, and dielectric-dependent PBE0 edges for the vibrating glass. The channel is two mirrored halves, whose backs are capped with hydrogen and face each other across a gap.", "check_against_measurements": {"summary": "Barriers for holes were compared with 18 photoemission values from three groups, mostly of simple oxides on GaN. A change of insulator within one group's values was 0.63 eV off, against 1.03 eV for predicting no change, but among the metal oxides alone it was hardly better than predicting no change. Barriers for electrons failed the same check (1.6 eV off, no better than no change), and oxynitrides, the interface's own dipole and the other properties are unchecked.", "properties": {"barrier for holes": {"bar": "missed, with an error in a change of 0.63 eV, where 0.5 was allowed and predicting no change gives 1.03", "least_change_taken_as_resolved": "0.65 eV"}}, "failed": {"barrier for electrons": "an error in a change of 1.63 eV, against a bar of 0.50 and 1.60 for predicting no change"}}, "known_limit": "Against 12 measured cases on GaN and SiC, ten of this method's conduction edges were within about 0.8 eV, as often high as low. MgO's was about 3 eV too low, and that of an oxide of Al and Ti 1.5 eV too high. So a change in the barrier for electrons between insulators was no better than predicting none.", "caveats": ["By our own rule, a cell is partly crystallised if its cations' strongest Bragg peak is over half a perfect crystal's. Glassy ones have 0.15 to 0.4 of it, and some lie between.", "The hybrid's gaps of these glasses can miss those of real films by about 2 eV either way. Silica's is 9.9 eV against a measured 8.9 (Afanas'ev and Stesmans, 2000), and MgO's barriers on GaN are 2.3 eV for holes and 0.1 for electrons, against a measured 1.2 and 2.8 (Supardan and colleagues, 2019)."], "against_photoemission": "This very pair wasn't compared. In the check's HfO₂ on 4H-SiC, the insulator's conduction edge over the channel's valence edge is 0.23 eV above one group's measured value, and the barrier for holes is 0.57 eV above one group's measured value. This design may miss by another amount.", "quench_ps": 13.8, "partly_crystallised": false, "strongest_bragg_peak_of_the_cations": 0.348, "barriers_ev": {"electrons": 0.414, "holes": 2.441}, "r2scan_gap_at_one_k_point_ev": 2.608, "largest_force_left_ev_angstrom": 0.053, "structure_from_learned_potential": {"lattice_angstrom": [[9.228, 5.328, 0.0], [-9.228, 5.328, 0.0], [0.0, 0.0, 43.659]], "sites_fractional": [["Si", 0.999, 0.4983, 0.6273], ["Si", 0.1691, 0.8275, 0.6282], ["Si", 0.0061, 0.0, 0.6271], ["Si", 0.1688, 0.3316, 0.6277], ["Si", 0.3366, 0.6644, 0.6278], ["Si", 0.3407, 0.1657, 0.6286], ["Si", 0.4997, 0.4957, 0.6291], ["Si", 0.6686, 0.8315, 0.6286], ["Si", 0.5032, 0.9961, 0.6291], ["Si", 0.6732, 0.3344, 0.6265], ["Si", 0.8344, 0.6646, 0.6282], ["Si", 0.8363, 0.1646, 0.6284], ["C", 0.1689, 0.6629, 0.6135], ["C", 0.3359, 0.9965, 0.6141], ["C", 0.1728, 0.1672, 0.6134], ["C", 0.3349, 0.4982, 0.6137], ["C", 0.5017, 0.8312, 0.6136], ["C", 0.5038, 0.3324, 0.6136], ["C", 0.6668, 0.664, 0.6144], ["C", 0.8364, 0.9979, 0.6138], ["C", 0.6686, 0.1635, 0.6139], ["C", 0.8363, 0.5007, 0.6122], ["C", 0.003, 0.8313, 0.614], ["C", 0.0016, 0.3322, 0.6137], ["Si", 0.1671, 0.6661, 0.5701], ["Si", 0.3338, 0.9994, 0.5706], ["Si", 0.168, 0.1669, 0.5702], ["Si", 0.3336, 0.4998, 0.5703], ["Si", 0.5001, 0.8331, 0.5703], ["Si", 0.5003, 0.3333, 0.5703], ["Si", 0.6664, 0.666, 0.5707], ["Si", 0.8336, 0.9995, 0.5704], ["Si", 0.6667, 0.1657, 0.5704], ["Si", 0.8338, 0.5003, 0.5696], ["Si", 0.0005, 0.8329, 0.5704], ["Si", 0.0001, 0.3331, 0.5702], ["C", 0.1667, 0.5, 0.5557], ["C", 0.3333, 0.8333, 0.5557], ["C", 0.1667, 1.0, 0.5557], ["C", 0.3333, 0.3333, 0.5557], ["C", 0.5, 0.6667, 0.5557], ["C", 0.5, 0.1667, 0.5557], ["C", 0.6667, 0.5, 0.5557], ["C", 0.8333, 0.8333, 0.5557], ["C", 0.6667, 1.0, 0.5557], ["C", 0.8333, 0.3333, 0.5557], ["C", 0.0, 0.6667, 0.5557], ["C", 0.0, 0.1667, 0.5557], ["Si", 0.1667, 0.5, 0.5124], ["Si", 0.3333, 0.8333, 0.5124], ["Si", 0.1667, 1.0, 0.5124], ["Si", 0.3333, 0.3333, 0.5124], ["Si", 0.5, 0.6667, 0.5124], ["Si", 0.5, 0.1667, 0.5124], ["Si", 0.6667, 0.5, 0.5124], ["Si", 0.8333, 0.8333, 0.5124], ["Si", 0.6667, 1.0, 0.5124], ["Si", 0.8333, 0.3333, 0.5124], ["Si", 0.0, 0.6667, 0.5124], ["Si", 0.0, 0.1667, 0.5124], ["C", 0.1667, 0.6667, 0.4979], ["C", 0.3333, 0.0, 0.4979], ["C", 0.1667, 0.1667, 0.4979], ["C", 0.3333, 0.5, 0.4979], ["C", 0.5, 0.8333, 0.4979], ["C", 0.5, 0.3333, 0.4979], ["C", 0.6667, 0.6667, 0.4979], ["C", 0.8333, 0.0, 0.4979], ["C", 0.6667, 0.1667, 0.4979], ["C", 0.8333, 0.5, 0.4979], ["C", 0.0, 0.8333, 0.4979], ["C", 0.0, 0.3333, 0.4979], ["Si", 0.1667, 0.6667, 0.4547], ["Si", 0.3333, 0.0, 0.4547], ["Si", 0.1667, 0.1667, 0.4547], ["Si", 0.3333, 0.5, 0.4547], ["Si", 0.5, 0.8333, 0.4547], ["Si", 0.5, 0.3333, 0.4547], ["Si", 0.6667, 0.6667, 0.4547], ["Si", 0.8333, 0.0, 0.4547], ["Si", 0.6667, 0.1667, 0.4547], ["Si", 0.8333, 0.5, 0.4547], ["Si", 0.0, 0.8333, 0.4547], ["Si", 0.0, 0.3333, 0.4547], ["C", 1.0, 0.5, 0.4404], ["C", 0.1667, 0.8333, 0.4404], ["C", 0.0, 0.0, 0.4404], ["C", 0.1667, 0.3333, 0.4404], ["C", 0.3333, 0.6667, 0.4404], ["C", 0.3333, 0.1667, 0.4404], ["C", 0.5, 0.5, 0.4404], ["C", 0.6667, 0.8333, 0.4404], ["C", 0.5, 1.0, 0.4404], ["C", 0.6667, 0.3333, 0.4404], ["C", 0.8333, 0.6667, 0.4404], ["C", 0.8333, 0.1667, 0.4404], ["Si", 1.0, 0.5, 0.397], ["Si", 0.1667, 0.8333, 0.397], ["Si", 0.0, 0.0, 0.397], ["Si", 0.1667, 0.3333, 0.397], ["Si", 0.3333, 0.6667, 0.397], ["Si", 0.3333, 0.1667, 0.397], ["Si", 0.5, 0.5, 0.397], ["Si", 0.6667, 0.8333, 0.397], ["Si", 0.5, 1.0, 0.397], ["Si", 0.6667, 0.3333, 0.397], ["Si", 0.8333, 0.6667, 0.397], ["Si", 0.8333, 0.1667, 0.397], ["C", 0.1667, 0.6667, 0.3826], ["C", 0.3333, 0.0, 0.3826], ["C", 0.1667, 0.1667, 0.3826], ["C", 0.3333, 0.5, 0.3826], ["C", 0.5, 0.8333, 0.3826], ["C", 0.5, 0.3333, 0.3826], ["C", 0.6667, 0.6667, 0.3826], ["C", 0.8333, 0.0, 0.3826], ["C", 0.6667, 0.1667, 0.3826], ["C", 0.8333, 0.5, 0.3826], ["C", 0.0, 0.8333, 0.3826], ["C", 0.0, 0.3333, 0.3826], ["H", 0.1667, 0.6667, 0.3581], ["H", 0.3333, 0.0, 0.3581], ["H", 0.1667, 0.1667, 0.3581], ["H", 0.3333, 0.5, 0.3581], ["H", 0.5, 0.8333, 0.3581], ["H", 0.5, 0.3333, 0.3581], ["H", 0.6667, 0.6667, 0.3581], ["H", 0.8333, 0.0, 0.3581], ["H", 0.6667, 0.1667, 0.3581], ["H", 0.8333, 0.5, 0.3581], ["H", 0.0, 0.8333, 0.3581], ["H", 0.0, 0.3333, 0.3581], ["Si", 0.9977, 0.5025, 0.0015], ["Si", 0.1647, 0.8336, 0.0004], ["Si", 0.9995, 0.0041, 0.0024], ["Si", 0.1693, 0.3328, 0.9983], ["Si", 0.3304, 0.668, 0.9997], ["Si", 0.334, 0.1676, 0.0005], ["Si", 0.498, 0.5028, 0.9994], ["Si", 0.6662, 0.8412, 0.002], ["Si", 0.4974, 0.0007, 0.0013], ["Si", 0.6688, 0.3366, 0.9984], ["Si", 0.8321, 0.6746, 0.999], ["Si", 0.8297, 0.1679, 0.9987], ["C", 0.1651, 0.6682, 0.0148], ["C", 0.3303, 0.9995, 0.0146], ["C", 0.168, 0.1691, 0.0151], ["C", 0.332, 0.5016, 0.0137], ["C", 0.4966, 0.8333, 0.0152], ["C", 0.5018, 0.3371, 0.0133], ["C", 0.6653, 0.6704, 0.0138], ["C", 0.833, 0.0055, 0.0152], ["C", 0.6656, 0.1694, 0.0143], ["C", 0.8317, 0.5057, 0.0137], ["C", 0.9991, 0.8347, 0.0147], ["C", 0.9999, 0.3339, 0.0129], ["Si", 0.1666, 0.667, 0.0579], ["Si", 0.3325, 0.9998, 0.0578], ["Si", 0.1672, 0.1676, 0.0579], ["Si", 0.333, 0.5001, 0.0572], ["Si", 0.4991, 0.8329, 0.058], ["Si", 0.5006, 0.3341, 0.0571], ["Si", 0.6664, 0.6669, 0.0575], ["Si", 0.8332, 0.0015, 0.0581], ["Si", 0.6668, 0.1675, 0.0574], ["Si", 0.8327, 0.5012, 0.0574], ["Si", 0.9998, 0.8329, 0.0579], ["Si", 0.0001, 0.3329, 0.057], ["C", 0.1667, 0.5, 0.072], ["C", 0.3333, 0.8333, 0.072], ["C", 0.1667, 1.0, 0.072], ["C", 0.3333, 0.3333, 0.072], ["C", 0.5, 0.6667, 0.072], ["C", 0.5, 0.1667, 0.072], ["C", 0.6667, 0.5, 0.072], ["C", 0.8333, 0.8333, 0.072], ["C", 0.6667, 1.0, 0.072], ["C", 0.8333, 0.3333, 0.072], ["C", 0.0, 0.6667, 0.072], ["C", 0.0, 0.1667, 0.072], ["Si", 0.1667, 0.5, 0.1153], ["Si", 0.3333, 0.8333, 0.1153], ["Si", 0.1667, 1.0, 0.1153], ["Si", 0.3333, 0.3333, 0.1153], ["Si", 0.5, 0.6667, 0.1153], ["Si", 0.5, 0.1667, 0.1153], ["Si", 0.6667, 0.5, 0.1153], ["Si", 0.8333, 0.8333, 0.1153], ["Si", 0.6667, 1.0, 0.1153], ["Si", 0.8333, 0.3333, 0.1153], ["Si", 0.0, 0.6667, 0.1153], ["Si", 0.0, 0.1667, 0.1153], ["C", 0.1667, 0.6667, 0.1298], ["C", 0.3333, 0.0, 0.1298], ["C", 0.1667, 0.1667, 0.1298], ["C", 0.3333, 0.5, 0.1298], ["C", 0.5, 0.8333, 0.1298], ["C", 0.5, 0.3333, 0.1298], ["C", 0.6667, 0.6667, 0.1298], ["C", 0.8333, 0.0, 0.1298], ["C", 0.6667, 0.1667, 0.1298], ["C", 0.8333, 0.5, 0.1298], ["C", 0.0, 0.8333, 0.1298], ["C", 0.0, 0.3333, 0.1298], ["Si", 0.1667, 0.6667, 0.173], ["Si", 0.3333, 0.0, 0.173], ["Si", 0.1667, 0.1667, 0.173], ["Si", 0.3333, 0.5, 0.173], ["Si", 0.5, 0.8333, 0.173], ["Si", 0.5, 0.3333, 0.173], ["Si", 0.6667, 0.6667, 0.173], ["Si", 0.8333, 0.0, 0.173], ["Si", 0.6667, 0.1667, 0.173], ["Si", 0.8333, 0.5, 0.173], ["Si", 0.0, 0.8333, 0.173], ["Si", 0.0, 0.3333, 0.173], ["C", 1.0, 0.5, 0.1873], ["C", 0.1667, 0.8333, 0.1873], ["C", 0.0, 0.0, 0.1873], ["C", 0.1667, 0.3333, 0.1873], ["C", 0.3333, 0.6667, 0.1873], ["C", 0.3333, 0.1667, 0.1873], ["C", 0.5, 0.5, 0.1873], ["C", 0.6667, 0.8333, 0.1873], ["C", 0.5, 1.0, 0.1873], ["C", 0.6667, 0.3333, 0.1873], ["C", 0.8333, 0.6667, 0.1873], ["C", 0.8333, 0.1667, 0.1873], ["Si", 1.0, 0.5, 0.2307], ["Si", 0.1667, 0.8333, 0.2307], ["Si", 0.0, 0.0, 0.2307], ["Si", 0.1667, 0.3333, 0.2307], ["Si", 0.3333, 0.6667, 0.2307], ["Si", 0.3333, 0.1667, 0.2307], ["Si", 0.5, 0.5, 0.2307], ["Si", 0.6667, 0.8333, 0.2307], ["Si", 0.5, 1.0, 0.2307], ["Si", 0.6667, 0.3333, 0.2307], ["Si", 0.8333, 0.6667, 0.2307], ["Si", 0.8333, 0.1667, 0.2307], ["C", 0.1667, 0.6667, 0.2451], ["C", 0.3333, 0.0, 0.2451], ["C", 0.1667, 0.1667, 0.2451], ["C", 0.3333, 0.5, 0.2451], ["C", 0.5, 0.8333, 0.2451], ["C", 0.5, 0.3333, 0.2451], ["C", 0.6667, 0.6667, 0.2451], ["C", 0.8333, 0.0, 0.2451], ["C", 0.6667, 0.1667, 0.2451], ["C", 0.8333, 0.5, 0.2451], ["C", 0.0, 0.8333, 0.2451], ["C", 0.0, 0.3333, 0.2451], ["H", 0.1667, 0.6667, 0.2696], ["H", 0.3333, 0.0, 0.2696], ["H", 0.1667, 0.1667, 0.2696], ["H", 0.3333, 0.5, 0.2696], ["H", 0.5, 0.8333, 0.2696], ["H", 0.5, 0.3333, 0.2696], ["H", 0.6667, 0.6667, 0.2696], ["H", 0.8333, 0.0, 0.2696], ["H", 0.6667, 0.1667, 0.2696], ["H", 0.8333, 0.5, 0.2696], ["H", 0.0, 0.8333, 0.2696], ["H", 0.0, 0.3333, 0.2696], ["O", 0.8815, 0.8403, 0.899], ["O", 0.6075, 0.2079, 0.7868], ["O", 0.8508, 0.1651, 0.6657], ["O", 0.0495, 0.4409, 0.9126], ["O", 0.0758, 0.7827, 0.7785], ["O", 0.3117, 0.1245, 0.7737], ["O", 0.7745, 0.418, 0.8954], ["O", 0.17, 0.8168, 0.6661], ["O", 0.4141, 0.394, 0.7441], ["O", 0.447, 0.995, 0.9031], ["O", 0.6416, 0.5634, 0.9019], ["Hf", 0.1871, 0.2073, 0.7622], ["O", 0.5652, 0.8497, 0.8313], ["O", 0.5156, 0.6406, 0.7901], ["O", 0.3527, 0.158, 0.6661], ["Hf", 0.9544, 0.83, 0.7466], ["Hf", 0.5835, 0.2098, 0.8796], ["O", 0.7661, 0.8031, 0.7724], ["Hf", 0.2929, 0.2656, 0.9308], ["O", 0.2432, 0.746, 0.8337], ["O", 0.9966, 0.9982, 0.9656], ["Hf", 0.2991, 0.8811, 0.8698], ["O", 0.0187, 0.7028, 0.9091], ["O", 0.1928, 0.4889, 0.7165], ["Mg", 0.5313, 0.1769, 0.6875], ["Hf", 0.7082, 0.7911, 0.8185], ["O", 0.1875, 0.3244, 0.9614], ["Hf", 0.5887, 0.0414, 0.8126], ["O", 0.2611, 0.6867, 0.8927], ["Hf", 0.1857, 0.4772, 0.8758], ["Hf", 0.1618, 0.642, 0.6948], ["O", 0.6736, 0.6383, 0.8481], ["Hf", 0.5149, 0.2686, 0.7541], ["O", 0.3263, 0.7952, 0.7208], ["O", 0.6869, 0.3395, 0.6637], ["Hf", 0.639, 0.6865, 0.9362], ["O", 0.3404, 0.1696, 0.9635], ["Hf", 0.6008, 0.6045, 0.7515], ["Hf", 0.1554, 0.6452, 0.9338], ["O", 0.1901, 0.2154, 0.7157], ["Hf", 0.3001, 0.919, 0.7524], ["O", 0.9922, 0.507, 0.6652], ["O", 0.0596, 0.4651, 0.8409], ["Hf", 0.8363, 0.6216, 0.8802], ["O", 0.4769, 0.4786, 0.6661], ["Mg", 0.0455, 0.4319, 0.7514], ["Hf", 0.523, 0.8352, 0.6967], ["Hf", 0.3344, 0.4342, 0.7002], ["O", 0.6354, 0.9536, 0.7317], ["O", 0.8159, 0.167, 0.9608], ["Hf", 0.8136, 0.5078, 0.6955], ["O", 0.0564, 0.2253, 0.8589], ["O", 0.8915, 0.9328, 0.8368], ["O", 0.131, 0.0802, 0.9134], ["O", 0.5102, 0.9933, 0.6674], ["O", 0.7437, 0.2331, 0.8395], ["O", 0.4933, 0.9917, 0.9645], ["Hf", 0.018, 0.8762, 0.9354], ["O", 0.1655, 0.3255, 0.6658], ["O", 0.4235, 0.89, 0.7861], ["O", 0.1385, 0.905, 0.7243], ["O", 0.5721, 0.7942, 0.9111], ["O", 0.0257, 0.0133, 0.6646], ["Mg", 0.1835, 0.9956, 0.6849], ["O", 0.1981, 0.5946, 0.7817], ["Hf", 0.0606, 0.6293, 0.8077], ["O", 0.8315, 0.6544, 0.6653], ["O", 0.9409, 0.221, 0.7343], ["O", 0.4472, 0.274, 0.8975], ["O", 0.1496, 0.8187, 0.9616], ["Hf", 0.0266, 0.0214, 0.8702], ["O", 0.4416, 0.0865, 0.7278], ["O", 0.8849, 0.5864, 0.8365], ["O", 0.3125, 0.6682, 0.9623], ["Hf", 0.7246, 0.3959, 0.813], ["Hf", 0.4892, 0.4653, 0.8686], ["O", 0.7194, 0.1602, 0.906], ["O", 0.8978, 0.9588, 0.7182], ["O", 0.7864, 0.6461, 0.7284], ["O", 0.6439, 0.3519, 0.7187], ["O", 0.4976, 0.6441, 0.7176], ["Hf", 0.3716, 0.681, 0.8085], ["O", 0.0138, 0.0236, 0.7702], ["O", 0.83, 0.7031, 0.9602], ["O", 0.3614, 0.5393, 0.8451], ["Hf", 0.9912, 0.15, 0.6929], ["O", 0.5721, 0.3536, 0.8461], ["O", 0.7893, 0.0771, 0.7979], ["Hf", 0.8189, 0.027, 0.7533], ["O", 0.6934, 0.345, 0.9613], ["O", 0.3367, 0.6647, 0.6664], ["Hf", 0.9597, 0.2672, 0.8214], ["O", 0.6582, 0.8341, 0.6657], ["O", 0.3197, 0.4243, 0.8992], ["Hf", 0.84, 0.34, 0.9327], ["O", 0.5002, 0.5147, 0.9612], ["O", 0.1551, 0.9413, 0.8635], ["O", 0.912, 0.4197, 0.7914], ["O", 0.6672, 0.8556, 0.9644], ["O", 0.9879, 0.5594, 0.7231], ["O", 0.1076, 0.3045, 0.7893], ["Hf", 0.5998, 0.9749, 0.9302], ["O", 0.6443, 0.4667, 0.78], ["O", 0.9925, 0.5047, 0.9635], ["O", 0.4626, 0.0488, 0.8466]]}, "structure_after_r2scan": {"lattice_angstrom": [[9.228, 5.328, 0.0], [-9.228, 5.328, 0.0], [0.0, 0.0, 43.659]], "sites_fractional": [["Si", 0.9975, 0.498, 0.627], ["Si", 0.1677, 0.8274, 0.6279], ["Si", 0.0043, 0.9998, 0.6269], ["Si", 0.1675, 0.3312, 0.6274], ["Si", 0.3348, 0.6637, 0.6275], ["Si", 0.3394, 0.1654, 0.6283], ["Si", 0.498, 0.495, 0.6288], ["Si", 0.667, 0.8309, 0.6284], ["Si", 0.5017, 0.9958, 0.6288], ["Si", 0.6719, 0.3341, 0.6264], ["Si", 0.8327, 0.6641, 0.6279], ["Si", 0.835, 0.1643, 0.628], ["C", 0.1676, 0.6627, 0.6134], ["C", 0.3347, 0.9962, 0.614], ["C", 0.1715, 0.1668, 0.6133], ["C", 0.3336, 0.4978, 0.6136], ["C", 0.5004, 0.8307, 0.6136], ["C", 0.5029, 0.3322, 0.6135], ["C", 0.6655, 0.6637, 0.6143], ["C", 0.835, 0.9975, 0.6137], ["C", 0.6675, 0.1634, 0.6139], ["C", 0.8349, 0.5002, 0.6122], ["C", 0.0015, 0.8311, 0.6139], ["C", 0.0005, 0.332, 0.6136], ["Si", 0.1669, 0.666, 0.5701], ["Si", 0.3336, 0.9993, 0.5705], ["Si", 0.1679, 0.1669, 0.5701], ["Si", 0.3333, 0.4996, 0.5702], ["Si", 0.4998, 0.8329, 0.5703], ["Si", 0.5002, 0.3332, 0.5702], ["Si", 0.6661, 0.6659, 0.5706], ["Si", 0.8334, 0.9993, 0.5703], ["Si", 0.6665, 0.1656, 0.5703], ["Si", 0.8335, 0.5002, 0.5696], ["Si", 0.0002, 0.8329, 0.5703], ["Si", 1.0, 0.3331, 0.5702], ["C", 0.1667, 0.5, 0.5557], ["C", 0.3333, 0.8333, 0.5557], ["C", 0.1667, 1.0, 0.5557], ["C", 0.3333, 0.3333, 0.5557], ["C", 0.5, 0.6667, 0.5557], ["C", 0.5, 0.1667, 0.5557], ["C", 0.6667, 0.5, 0.5557], ["C", 0.8333, 0.8333, 0.5557], ["C", 0.6667, 1.0, 0.5557], ["C", 0.8333, 0.3333, 0.5557], ["C", 0.0, 0.6667, 0.5557], ["C", 0.0, 0.1667, 0.5557], ["Si", 0.1667, 0.5, 0.5124], ["Si", 0.3333, 0.8333, 0.5124], ["Si", 0.1667, 1.0, 0.5124], ["Si", 0.3333, 0.3333, 0.5124], ["Si", 0.5, 0.6667, 0.5124], ["Si", 0.5, 0.1667, 0.5124], ["Si", 0.6667, 0.5, 0.5124], ["Si", 0.8333, 0.8333, 0.5124], ["Si", 0.6667, 1.0, 0.5124], ["Si", 0.8333, 0.3333, 0.5124], ["Si", 0.0, 0.6667, 0.5124], ["Si", 0.0, 0.1667, 0.5124], ["C", 0.1667, 0.6667, 0.4979], ["C", 0.3333, 0.0, 0.4979], ["C", 0.1667, 0.1667, 0.4979], ["C", 0.3333, 0.5, 0.4979], ["C", 0.5, 0.8333, 0.4979], ["C", 0.5, 0.3333, 0.4979], ["C", 0.6667, 0.6667, 0.4979], ["C", 0.8333, 0.0, 0.4979], ["C", 0.6667, 0.1667, 0.4979], ["C", 0.8333, 0.5, 0.4979], ["C", 0.0, 0.8333, 0.4979], ["C", 0.0, 0.3333, 0.4979], ["Si", 0.1667, 0.6667, 0.4547], ["Si", 0.3333, 0.0, 0.4547], ["Si", 0.1667, 0.1667, 0.4547], ["Si", 0.3333, 0.5, 0.4547], ["Si", 0.5, 0.8333, 0.4547], ["Si", 0.5, 0.3333, 0.4547], ["Si", 0.6667, 0.6667, 0.4547], ["Si", 0.8333, 0.0, 0.4547], ["Si", 0.6667, 0.1667, 0.4547], ["Si", 0.8333, 0.5, 0.4547], ["Si", 0.0, 0.8333, 0.4547], ["Si", 0.0, 0.3333, 0.4547], ["C", 1.0, 0.5, 0.4404], ["C", 0.1667, 0.8333, 0.4404], ["C", 0.0, 0.0, 0.4404], ["C", 0.1667, 0.3333, 0.4404], ["C", 0.3333, 0.6667, 0.4404], ["C", 0.3333, 0.1667, 0.4404], ["C", 0.5, 0.5, 0.4404], ["C", 0.6667, 0.8333, 0.4404], ["C", 0.5, 1.0, 0.4404], ["C", 0.6667, 0.3333, 0.4404], ["C", 0.8333, 0.6667, 0.4404], ["C", 0.8333, 0.1667, 0.4404], ["Si", 1.0, 0.5, 0.397], ["Si", 0.1667, 0.8333, 0.397], ["Si", 0.0, 0.0, 0.397], ["Si", 0.1667, 0.3333, 0.397], ["Si", 0.3333, 0.6667, 0.397], ["Si", 0.3333, 0.1667, 0.397], ["Si", 0.5, 0.5, 0.397], ["Si", 0.6667, 0.8333, 0.397], ["Si", 0.5, 1.0, 0.397], ["Si", 0.6667, 0.3333, 0.397], ["Si", 0.8333, 0.6667, 0.397], ["Si", 0.8333, 0.1667, 0.397], ["C", 0.1667, 0.6667, 0.3826], ["C", 0.3333, 0.0, 0.3826], ["C", 0.1667, 0.1667, 0.3826], ["C", 0.3333, 0.5, 0.3826], ["C", 0.5, 0.8333, 0.3826], ["C", 0.5, 0.3333, 0.3826], ["C", 0.6667, 0.6667, 0.3826], ["C", 0.8333, 0.0, 0.3826], ["C", 0.6667, 0.1667, 0.3826], ["C", 0.8333, 0.5, 0.3826], ["C", 0.0, 0.8333, 0.3826], ["C", 0.0, 0.3333, 0.3826], ["H", 0.1667, 0.6667, 0.3581], ["H", 0.3333, 0.0, 0.3581], ["H", 0.1667, 0.1667, 0.3581], ["H", 0.3333, 0.5, 0.3581], ["H", 0.5, 0.8333, 0.3581], ["H", 0.5, 0.3333, 0.3581], ["H", 0.6667, 0.6667, 0.3581], ["H", 0.8333, 0.0, 0.3581], ["H", 0.6667, 0.1667, 0.3581], ["H", 0.8333, 0.5, 0.3581], ["H", 0.0, 0.8333, 0.3581], ["H", 0.0, 0.3333, 0.3581], ["Si", 0.9972, 0.5017, 0.0012], ["Si", 0.1644, 0.8332, 0.0002], ["Si", 0.9988, 0.0035, 0.002], ["Si", 0.1684, 0.3321, 0.9982], ["Si", 0.3299, 0.6674, 0.9995], ["Si", 0.3334, 0.167, 0.0003], ["Si", 0.497, 0.5017, 0.9991], ["Si", 0.6653, 0.8403, 0.0019], ["Si", 0.4969, 0.0001, 0.001], ["Si", 0.6681, 0.3357, 0.9983], ["Si", 0.8315, 0.674, 0.9987], ["Si", 0.8289, 0.167, 0.9986], ["C", 0.1645, 0.6676, 0.0146], ["C", 0.3302, 0.9993, 0.0144], ["C", 0.1673, 0.1683, 0.0149], ["C", 0.3315, 0.5012, 0.0135], ["C", 0.4961, 0.8331, 0.015], ["C", 0.5012, 0.3364, 0.0131], ["C", 0.6644, 0.6695, 0.0136], ["C", 0.8325, 0.0045, 0.015], ["C", 0.665, 0.1686, 0.0142], ["C", 0.8314, 0.5052, 0.0135], ["C", 0.9987, 0.8345, 0.0144], ["C", 0.9992, 0.3334, 0.0127], ["Si", 0.1664, 0.6669, 0.0578], ["Si", 0.3324, 0.9996, 0.0577], ["Si", 0.167, 0.1673, 0.0577], ["Si", 0.3329, 0.5, 0.0571], ["Si", 0.4989, 0.8327, 0.0579], ["Si", 0.5005, 0.334, 0.057], ["Si", 0.6662, 0.6667, 0.0574], ["Si", 0.8331, 0.0014, 0.058], ["Si", 0.6666, 0.1672, 0.0573], ["Si", 0.8326, 0.5012, 0.0572], ["Si", 0.9997, 0.8328, 0.0577], ["Si", 0.9999, 0.3327, 0.0569], ["C", 0.1667, 0.5, 0.072], ["C", 0.3333, 0.8333, 0.072], ["C", 0.1667, 1.0, 0.072], ["C", 0.3333, 0.3333, 0.072], ["C", 0.5, 0.6667, 0.072], ["C", 0.5, 0.1667, 0.072], ["C", 0.6667, 0.5, 0.072], ["C", 0.8333, 0.8333, 0.072], ["C", 0.6667, 1.0, 0.072], ["C", 0.8333, 0.3333, 0.072], ["C", 0.0, 0.6667, 0.072], ["C", 0.0, 0.1667, 0.072], ["Si", 0.1667, 0.5, 0.1153], ["Si", 0.3333, 0.8333, 0.1153], ["Si", 0.1667, 1.0, 0.1153], ["Si", 0.3333, 0.3333, 0.1153], ["Si", 0.5, 0.6667, 0.1153], ["Si", 0.5, 0.1667, 0.1153], ["Si", 0.6667, 0.5, 0.1153], ["Si", 0.8333, 0.8333, 0.1153], ["Si", 0.6667, 1.0, 0.1153], ["Si", 0.8333, 0.3333, 0.1153], ["Si", 0.0, 0.6667, 0.1153], ["Si", 0.0, 0.1667, 0.1153], ["C", 0.1667, 0.6667, 0.1298], ["C", 0.3333, 0.0, 0.1298], ["C", 0.1667, 0.1667, 0.1298], ["C", 0.3333, 0.5, 0.1298], ["C", 0.5, 0.8333, 0.1298], ["C", 0.5, 0.3333, 0.1298], ["C", 0.6667, 0.6667, 0.1298], ["C", 0.8333, 0.0, 0.1298], ["C", 0.6667, 0.1667, 0.1298], ["C", 0.8333, 0.5, 0.1298], ["C", 0.0, 0.8333, 0.1298], ["C", 0.0, 0.3333, 0.1298], ["Si", 0.1667, 0.6667, 0.173], ["Si", 0.3333, 0.0, 0.173], ["Si", 0.1667, 0.1667, 0.173], ["Si", 0.3333, 0.5, 0.173], ["Si", 0.5, 0.8333, 0.173], ["Si", 0.5, 0.3333, 0.173], ["Si", 0.6667, 0.6667, 0.173], ["Si", 0.8333, 0.0, 0.173], ["Si", 0.6667, 0.1667, 0.173], ["Si", 0.8333, 0.5, 0.173], ["Si", 0.0, 0.8333, 0.173], ["Si", 0.0, 0.3333, 0.173], ["C", 1.0, 0.5, 0.1873], ["C", 0.1667, 0.8333, 0.1873], ["C", 0.0, 0.0, 0.1873], ["C", 0.1667, 0.3333, 0.1873], ["C", 0.3333, 0.6667, 0.1873], ["C", 0.3333, 0.1667, 0.1873], ["C", 0.5, 0.5, 0.1873], ["C", 0.6667, 0.8333, 0.1873], ["C", 0.5, 1.0, 0.1873], ["C", 0.6667, 0.3333, 0.1873], ["C", 0.8333, 0.6667, 0.1873], ["C", 0.8333, 0.1667, 0.1873], ["Si", 1.0, 0.5, 0.2307], ["Si", 0.1667, 0.8333, 0.2307], ["Si", 0.0, 0.0, 0.2307], ["Si", 0.1667, 0.3333, 0.2307], ["Si", 0.3333, 0.6667, 0.2307], ["Si", 0.3333, 0.1667, 0.2307], ["Si", 0.5, 0.5, 0.2307], ["Si", 0.6667, 0.8333, 0.2307], ["Si", 0.5, 1.0, 0.2307], ["Si", 0.6667, 0.3333, 0.2307], ["Si", 0.8333, 0.6667, 0.2307], ["Si", 0.8333, 0.1667, 0.2307], ["C", 0.1667, 0.6667, 0.2451], ["C", 0.3333, 0.0, 0.2451], ["C", 0.1667, 0.1667, 0.2451], ["C", 0.3333, 0.5, 0.2451], ["C", 0.5, 0.8333, 0.2451], ["C", 0.5, 0.3333, 0.2451], ["C", 0.6667, 0.6667, 0.2451], ["C", 0.8333, 0.0, 0.2451], ["C", 0.6667, 0.1667, 0.2451], ["C", 0.8333, 0.5, 0.2451], ["C", 0.0, 0.8333, 0.2451], ["C", 0.0, 0.3333, 0.2451], ["H", 0.1667, 0.6667, 0.2696], ["H", 0.3333, 0.0, 0.2696], ["H", 0.1667, 0.1667, 0.2696], ["H", 0.3333, 0.5, 0.2696], ["H", 0.5, 0.8333, 0.2696], ["H", 0.5, 0.3333, 0.2696], ["H", 0.6667, 0.6667, 0.2696], ["H", 0.8333, 0.0, 0.2696], ["H", 0.6667, 0.1667, 0.2696], ["H", 0.8333, 0.5, 0.2696], ["H", 0.0, 0.8333, 0.2696], ["H", 0.0, 0.3333, 0.2696], ["O", 0.8836, 0.8411, 0.8988], ["O", 0.606, 0.2086, 0.7868], ["O", 0.8486, 0.164, 0.6654], ["O", 0.0484, 0.4393, 0.9125], ["O", 0.0746, 0.7828, 0.778], ["O", 0.3101, 0.1258, 0.7733], ["O", 0.7746, 0.4183, 0.8952], ["O", 0.1686, 0.8171, 0.6657], ["O", 0.4125, 0.3948, 0.744], ["O", 0.4475, 0.9943, 0.9029], ["O", 0.6422, 0.5659, 0.9015], ["Hf", 0.1859, 0.2093, 0.762], ["O", 0.5638, 0.8499, 0.8309], ["O", 0.5143, 0.6432, 0.7895], ["O", 0.3507, 0.1573, 0.6658], ["Hf", 0.9534, 0.8304, 0.7464], ["Hf", 0.583, 0.2094, 0.8797], ["O", 0.7658, 0.8033, 0.7723], ["Hf", 0.2943, 0.2674, 0.9311], ["O", 0.2425, 0.749, 0.8335], ["O", 0.9949, 0.9979, 0.9651], ["Hf", 0.2976, 0.8815, 0.8699], ["O", 0.0188, 0.7024, 0.9088], ["O", 0.1901, 0.4886, 0.7161], ["Mg", 0.5292, 0.1764, 0.6874], ["Hf", 0.7076, 0.7926, 0.8184], ["O", 0.1854, 0.3234, 0.9612], ["Hf", 0.5864, 0.0417, 0.8126], ["O", 0.2584, 0.685, 0.8923], ["Hf", 0.1834, 0.4738, 0.8758], ["Hf", 0.1594, 0.643, 0.6945], ["O", 0.6725, 0.6375, 0.8473], ["Hf", 0.5129, 0.2688, 0.7541], ["O", 0.3245, 0.7962, 0.7205], ["O", 0.685, 0.3389, 0.6637], ["Hf", 0.6383, 0.6859, 0.9364], ["O", 0.3386, 0.1673, 0.9632], ["Hf", 0.5995, 0.6054, 0.7512], ["Hf", 0.1552, 0.6438, 0.9338], ["O", 0.1878, 0.2155, 0.7157], ["Hf", 0.2979, 0.9185, 0.7522], ["O", 0.9906, 0.5076, 0.6649], ["O", 0.0614, 0.4669, 0.8405], ["Hf", 0.8363, 0.6214, 0.8803], ["O", 0.4747, 0.4777, 0.6659], ["Mg", 0.0435, 0.4339, 0.7513], ["Hf", 0.521, 0.8348, 0.6962], ["Hf", 0.3324, 0.4352, 0.6999], ["O", 0.6362, 0.9542, 0.7309], ["O", 0.8149, 0.1649, 0.9605], ["Hf", 0.8106, 0.5079, 0.6952], ["O", 0.0548, 0.2268, 0.8588], ["O", 0.8911, 0.9341, 0.8368], ["O", 0.1334, 0.082, 0.9132], ["O", 0.5076, 0.9925, 0.6671], ["O", 0.7421, 0.2341, 0.8393], ["O", 0.4924, 0.9914, 0.9642], ["Hf", 0.0202, 0.8779, 0.9354], ["O", 0.1633, 0.3258, 0.6655], ["O", 0.4229, 0.892, 0.7859], ["O", 0.1372, 0.9052, 0.7239], ["O", 0.5761, 0.7965, 0.9105], ["O", 0.0236, 0.0141, 0.6645], ["Mg", 0.1814, 0.9954, 0.6846], ["O", 0.1973, 0.5965, 0.7817], ["Hf", 0.06, 0.6311, 0.8078], ["O", 0.8294, 0.6536, 0.6651], ["O", 0.9381, 0.2218, 0.7339], ["O", 0.4478, 0.2747, 0.8974], ["O", 0.1493, 0.818, 0.9614], ["Hf", 0.0257, 0.0216, 0.8705], ["O", 0.4412, 0.0866, 0.728], ["O", 0.8846, 0.5878, 0.8364], ["O", 0.3132, 0.6675, 0.962], ["Hf", 0.7229, 0.3965, 0.8127], ["Hf", 0.4891, 0.4658, 0.8684], ["O", 0.7201, 0.1597, 0.9056], ["O", 0.8969, 0.9594, 0.7181], ["O", 0.7845, 0.6477, 0.7279], ["O", 0.6405, 0.3529, 0.7186], ["O", 0.4957, 0.6437, 0.7172], ["Hf", 0.3707, 0.6815, 0.8086], ["O", 0.0135, 0.0249, 0.7696], ["O", 0.829, 0.7028, 0.9599], ["O", 0.3592, 0.5379, 0.8447], ["Hf", 0.9895, 0.1511, 0.6925], ["O", 0.5707, 0.3532, 0.846], ["O", 0.7869, 0.0765, 0.7978], ["Hf", 0.8182, 0.0287, 0.753], ["O", 0.6923, 0.3433, 0.9611], ["O", 0.3334, 0.6627, 0.6662], ["Hf", 0.9569, 0.2677, 0.8216], ["O", 0.6559, 0.8333, 0.6655], ["O", 0.3203, 0.4247, 0.899], ["Hf", 0.8394, 0.3387, 0.9328], ["O", 0.4988, 0.5115, 0.9608], ["O", 0.1541, 0.9426, 0.8628], ["O", 0.9109, 0.4213, 0.7914], ["O", 0.6651, 0.8537, 0.9642], ["O", 0.9859, 0.5605, 0.7229], ["O", 0.1033, 0.3035, 0.7893], ["Hf", 0.6014, 0.9752, 0.9305], ["O", 0.6431, 0.4677, 0.7798], ["O", 0.9924, 0.5034, 0.9632], ["O", 0.4602, 0.0489, 0.8466]]}, "definitions": "The barrier for holes is the channel's valence edge less the insulator's, and that for electrons is the insulator's conduction edge less the channel's. By our own rule, the glass's valence edge passes over one filled level for every 20 anions, which in oxides usually puts it 0.2 to 0.7 eV under the highest, and with nitrogen can put it further. Its conduction edge passes over up to as many empty levels that are spread over fewer than ten atoms.", "run_times": ["r²SCAN and HSE06 on the channel's crystal (8 atoms): 8 s on 16 vCPUs (Intel Xeon).", "melt, quench and vibrations of the glass with PET-MAD, 6 runs (104 atoms): 1,799 to 2,653 s each on 4 vCPUs (AMD EPYC).", "r²SCAN relaxation of the glass in the DFT code, 6 runs (104 atoms): 200 to 712 s each on 16 vCPUs (AMD EPYC).", "levels of the glass in the DFT code, once with HSE06 and twice with dielectric-dependent PBE0, 6 runs (104 atoms): 451 to 629 s each on 16 vCPUs (AMD EPYC).", "melt and quench of the insulator on the channel with PET-MAD, 10 runs (273 atoms): 1,265 to 5,792 s each on 16 vCPUs (AMD EPYC).", "r²SCAN relaxation of the stack in the DFT code, 10 runs (369 atoms): 185 to 713 s each on 16 vCPUs (AMD EPYC, Intel Xeon)."]}